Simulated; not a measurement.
{"series": "Ions by the loss of Cp from HfCpX3, in the gas", "what_changes": "the ligand X", "about": "These values are gathered from the members' own records, and the series may have further members that aren't given here. A pair of members is compared in the methods that have both. The methods disagree on it if two put it in opposite orders, each by more than any stated margin, and it's otherwise too close to tell if one is within that margin. Signs are counted likewise. A percentage is null where the mean size is within the margin. Agreement between methods doesn't show that they're right.", "quantities": [{"quantity": "the threshold at 0 K of dissociative attachment, with the electron on what is lost, in eV", "methods_and_checks": ["A threshold is the least energy that an electron has to bring for the parts at rest, with no barrier or resonance calculated, and a negative one means that the step gives out energy. Single points in PySCF, in a triple-zeta basis with diffuse functions (quadruple zeta for CCSD(T)), on ωB97X-D3(BJ) structures, with a shared spin–orbit shift and, unless the value is vertical, zero-point energy. A member may never have been made. Each ion has the lowest form that any start reached. Other isomers weren't searched for, and may lie lower. Thresholds of attachment aren't checked against measurements."], "members": [{"member": "e⁻ + HfCpH3 → HfH3 + Cp⁻ (X = H)", "ωB97M-V": 3.21, "PBE0-D3(BJ)": 3.14, "r²SCAN-D4": 3.09, "B2GP-PLYP-D3(BJ)": 3.28, "CCSD(T)": 3.21}, {"member": "e⁻ + HfCpMe3 → HfMe3 + Cp⁻ (X = Me)", "ωB97M-V": 3.01, "PBE0-D3(BJ)": 2.84, "r²SCAN-D4": 2.79, "B2GP-PLYP-D3(BJ)": 3.05}, {"member": "e⁻ + HfCpF3 → HfF3 + Cp⁻ (X = F)", "ωB97M-V": 2.65, "PBE0-D3(BJ)": 2.53, "r²SCAN-D4": 2.51, "B2GP-PLYP-D3(BJ)": 2.65}, {"member": "e⁻ + HfCpCl3 → HfCl3 + Cp⁻ (X = Cl)", "ωB97M-V": 2.77, "PBE0-D3(BJ)": 2.71, "r²SCAN-D4": 2.62, "B2GP-PLYP-D3(BJ)": 2.86}, {"member": "e⁻ + HfCpBr3 → HfBr3 + Cp⁻ (X = Br)", "ωB97M-V": 2.8, "PBE0-D3(BJ)": 2.76, "r²SCAN-D4": 2.64, "B2GP-PLYP-D3(BJ)": 2.91}, {"member": "e⁻ + HfCp(NH2)3 → Hf(NH2)3 + Cp⁻ (X = NH2, amido)", "ωB97M-V": 2.62, "PBE0-D3(BJ)": 2.47, "r²SCAN-D4": 2.42, "B2GP-PLYP-D3(BJ)": 2.66}, {"member": "e⁻ + HfCp(NMe2)3 → Hf(NMe2)3 + Cp⁻ (X = NMe2, dimethylamido)", "ωB97M-V": 2.68, "PBE0-D3(BJ)": 2.49, "r²SCAN-D4": 2.43, "B2GP-PLYP-D3(BJ)": 2.68}, {"member": "e⁻ + HfCp(OH)3 → Hf(OH)3 + Cp⁻ (X = OH, hydroxo)", "ωB97M-V": 2.4, "PBE0-D3(BJ)": 2.29, "r²SCAN-D4": 2.27, "B2GP-PLYP-D3(BJ)": 2.41}, {"member": "e⁻ + HfCp(OMe)3 → Hf(OMe)3 + Cp⁻ (X = OMe, methoxo)", "ωB97M-V": 2.44, "PBE0-D3(BJ)": 2.32, "r²SCAN-D4": 2.28, "B2GP-PLYP-D3(BJ)": 2.45}], "agreement": {"margin": 0.05, "all methods": {"on_each_member's_sign": {"agree": 9, "disagree": 0}, "on_each_pair's_order": {"agree": 31, "disagree": 0, "too_close_to_tell": 5}}, "PBE0-D3(BJ) against ωB97M-V": {"on_each_member's_sign": {"agree": 9, "disagree": 0}, "on_each_pair's_order": {"agree": 31, "disagree": 0, "too_close_to_tell": 5}, "mean_difference": -0.114, "mean_absolute_difference_as_percent_of_the_mean_size": 4.2, "mean_absolute_difference_in_changes_between_members_as_percent_of_their_mean_size": 20.3}, "r²SCAN-D4 against ωB97M-V": {"on_each_member's_sign": {"agree": 9, "disagree": 0}, "on_each_pair's_order": {"agree": 31, "disagree": 0, "too_close_to_tell": 5}, "mean_difference": -0.17, "mean_absolute_difference_as_percent_of_the_mean_size": 6.2, "mean_absolute_difference_in_changes_between_members_as_percent_of_their_mean_size": 16.9}, "B2GP-PLYP-D3(BJ) against ωB97M-V": {"on_each_member's_sign": {"agree": 9, "disagree": 0}, "on_each_pair's_order": {"agree": 31, "disagree": 0, "too_close_to_tell": 5}, "mean_difference": 0.0411, "mean_absolute_difference_as_percent_of_the_mean_size": 1.5, "mean_absolute_difference_in_changes_between_members_as_percent_of_their_mean_size": 15.8}}}, {"quantity": "the threshold at 0 K of dissociative ionisation, in eV", "methods_and_checks": ["A threshold is the least energy that an electron has to bring for the parts at rest, with no barrier or resonance calculated, and a negative one means that the step gives out energy. Single points in PySCF, in a triple-zeta basis with diffuse functions (quadruple zeta for CCSD(T)), on ωB97X-D3(BJ) structures, with a shared spin–orbit shift and, unless the value is vertical, zero-point energy. A member may never have been made. Each ion has the lowest form that any start reached. Other isomers weren't searched for, and may lie lower. The check that follows covers only the members that are marked as within it. On 16 measured thresholds of dissociative ionisation (of halomethanes, three hydrides and three carbonyls), ωB97M-V is off by a mean of 0.25 eV (2.1%), which passes the limit of 3% that was set beforehand, as do its trends."], "members": [{"member": "e⁻ + HfCpH3 → HfH3⁺ + Cp + 2 e⁻ (X = H)", "ωB97M-V": 12.3, "PBE0-D3(BJ)": 12.22, "r²SCAN-D4": 12.23, "B2GP-PLYP-D3(BJ)": 12.43, "CCSD(T)": 12.34}, {"member": "e⁻ + HfCpMe3 → HfMe3⁺ + Cp + 2 e⁻ (X = Me)", "ωB97M-V": 10.98, "PBE0-D3(BJ)": 10.75, "r²SCAN-D4": 10.67, "B2GP-PLYP-D3(BJ)": 11.07}, {"member": "e⁻ + HfCpF3 → HfF3⁺ + Cp + 2 e⁻ (X = F)", "ωB97M-V": 12.43, "PBE0-D3(BJ)": 12.31, "r²SCAN-D4": 12.24, "B2GP-PLYP-D3(BJ)": 12.54}, {"member": "e⁻ + HfCpCl3 → HfCl3⁺ + Cp + 2 e⁻ (X = Cl)", "ωB97M-V": 12.33, "PBE0-D3(BJ)": 12.19, "r²SCAN-D4": 12.09, "B2GP-PLYP-D3(BJ)": 12.45}, {"member": "e⁻ + HfCpBr3 → HfBr3⁺ + Cp + 2 e⁻ (X = Br)", "ωB97M-V": 12.2, "PBE0-D3(BJ)": 12.03, "r²SCAN-D4": 11.9, "B2GP-PLYP-D3(BJ)": 12.26}, {"member": "e⁻ + HfCp(NH2)3 → Hf(NH2)3⁺ + Cp + 2 e⁻ (X = NH2, amido)", "ωB97M-V": 10.17, "PBE0-D3(BJ)": 9.99, "r²SCAN-D4": 9.95, "B2GP-PLYP-D3(BJ)": 10.28}, {"member": "e⁻ + HfCp(NMe2)3 → Hf(NMe2)3⁺ + Cp + 2 e⁻ (X = NMe2, dimethylamido)", "ωB97M-V": 9.69, "PBE0-D3(BJ)": 9.46, "r²SCAN-D4": 9.37, "B2GP-PLYP-D3(BJ)": 9.69}, {"member": "e⁻ + HfCp(OH)3 → Hf(OH)3⁺ + Cp + 2 e⁻ (X = OH, hydroxo)", "ωB97M-V": 10.56, "PBE0-D3(BJ)": 10.44, "r²SCAN-D4": 10.41, "B2GP-PLYP-D3(BJ)": 10.67}, {"member": "e⁻ + HfCp(OMe)3 → Hf(OMe)3⁺ + Cp + 2 e⁻ (X = OMe, methoxo)", "ωB97M-V": 10.16, "PBE0-D3(BJ)": 10.03, "r²SCAN-D4": 9.96, "B2GP-PLYP-D3(BJ)": 10.19}], "agreement": {"margin": 0.05, "all methods": {"on_each_member's_sign": {"agree": 9, "disagree": 0}, "on_each_pair's_order": {"agree": 33, "disagree": 0, "too_close_to_tell": 3}}, "PBE0-D3(BJ) against ωB97M-V": {"on_each_member's_sign": {"agree": 9, "disagree": 0}, "on_each_pair's_order": {"agree": 34, "disagree": 0, "too_close_to_tell": 2}, "mean_difference": -0.156, "mean_absolute_difference_as_percent_of_the_mean_size": 1.4, "mean_absolute_difference_in_changes_between_members_as_percent_of_their_mean_size": 4.7}, "r²SCAN-D4 against ωB97M-V": {"on_each_member's_sign": {"agree": 9, "disagree": 0}, "on_each_pair's_order": {"agree": 33, "disagree": 0, "too_close_to_tell": 3}, "mean_difference": -0.222, "mean_absolute_difference_as_percent_of_the_mean_size": 2.0, "mean_absolute_difference_in_changes_between_members_as_percent_of_their_mean_size": 7.4}, "B2GP-PLYP-D3(BJ) against ωB97M-V": {"on_each_member's_sign": {"agree": 9, "disagree": 0}, "on_each_pair's_order": {"agree": 34, "disagree": 0, "too_close_to_tell": 2}, "mean_difference": 0.0844, "mean_absolute_difference_as_percent_of_the_mean_size": 0.8, "mean_absolute_difference_in_changes_between_members_as_percent_of_their_mean_size": 3.9}}}, {"quantity": "the threshold at 0 K of dissociative attachment, with the electron on what remains, in eV", "methods_and_checks": ["A threshold is the least energy that an electron has to bring for the parts at rest, with no barrier or resonance calculated, and a negative one means that the step gives out energy. Single points in PySCF, in a triple-zeta basis with diffuse functions (quadruple zeta for CCSD(T)), on ωB97X-D3(BJ) structures, with a shared spin–orbit shift and, unless the value is vertical, zero-point energy. A member may never have been made. Each ion has the lowest form that any start reached. Other isomers weren't searched for, and may lie lower. Thresholds of attachment aren't checked against measurements."], "members": [{"member": "e⁻ + HfCpH3 → HfH3⁻ + Cp (X = H)", "note": "The triplet of HfH3⁻ lies too close to its singlet to be sure of its spin. In the reference determinant of CCSD(T), HfH3⁻ is a mixture of spins (⟨S²⟩ is 0.38, against 0.00 for a pure singlet), which makes CCSD(T) less sure.", "ωB97M-V": 4.55, "PBE0-D3(BJ)": 4.36, "r²SCAN-D4": 4.17, "B2GP-PLYP-D3(BJ)": 4.63, "CCSD(T)": 4.39}, {"member": "e⁻ + HfCpMe3 → HfMe3⁻ + Cp (X = Me)", "ωB97M-V": 4.38, "PBE0-D3(BJ)": 4.19, "r²SCAN-D4": 4.13, "B2GP-PLYP-D3(BJ)": 4.36}, {"member": "e⁻ + HfCpF3 → HfF3⁻ + Cp (X = F)", "ωB97M-V": 3.19, "PBE0-D3(BJ)": 3.13, "r²SCAN-D4": 3.18, "B2GP-PLYP-D3(BJ)": 3.25}, {"member": "e⁻ + HfCpCl3 → HfCl3⁻ + Cp (X = Cl)", "ωB97M-V": 3.22, "PBE0-D3(BJ)": 3.24, "r²SCAN-D4": 3.21, "B2GP-PLYP-D3(BJ)": 3.36}, {"member": "e⁻ + HfCpBr3 → HfBr3⁻ + Cp (X = Br)", "ωB97M-V": 3.2, "PBE0-D3(BJ)": 3.26, "r²SCAN-D4": 3.12, "B2GP-PLYP-D3(BJ)": 3.39}, {"member": "e⁻ + HfCp(NH2)3 → Hf(NH2)3⁻ + Cp (X = NH2, amido)", "ωB97M-V": 4.2, "PBE0-D3(BJ)": 4.04, "r²SCAN-D4": 4.03, "B2GP-PLYP-D3(BJ)": 4.18}, {"member": "e⁻ + HfCp(NMe2)3 → Hf(NMe2)3⁻ + Cp (X = NMe2, dimethylamido)", "ωB97M-V": 4.35, "PBE0-D3(BJ)": 4.12, "r²SCAN-D4": 4.04, "B2GP-PLYP-D3(BJ)": 4.31}, {"member": "e⁻ + HfCp(OH)3 → Hf(OH)3⁻ + Cp (X = OH, hydroxo)", "ωB97M-V": 3.74, "PBE0-D3(BJ)": 3.6, "r²SCAN-D4": 3.62, "B2GP-PLYP-D3(BJ)": 3.79}, {"member": "e⁻ + HfCp(OMe)3 → Hf(OMe)3⁻ + Cp (X = OMe, methoxo)", "ωB97M-V": 3.89, "PBE0-D3(BJ)": 3.77, "r²SCAN-D4": 3.75, "B2GP-PLYP-D3(BJ)": 3.92}], "agreement": {"margin": 0.05, "all methods": {"on_each_member's_sign": {"agree": 9, "disagree": 0}, "on_each_pair's_order": {"agree": 30, "disagree": 1, "too_close_to_tell": 5}}, "PBE0-D3(BJ) against ωB97M-V": {"on_each_member's_sign": {"agree": 9, "disagree": 0}, "on_each_pair's_order": {"agree": 32, "disagree": 0, "too_close_to_tell": 4}, "mean_difference": -0.112, "mean_absolute_difference_as_percent_of_the_mean_size": 3.4, "mean_absolute_difference_in_changes_between_members_as_percent_of_their_mean_size": 17.9}, "r²SCAN-D4 against ωB97M-V": {"on_each_member's_sign": {"agree": 9, "disagree": 0}, "on_each_pair's_order": {"agree": 30, "disagree": 0, "too_close_to_tell": 6}, "mean_difference": -0.163, "mean_absolute_difference_as_percent_of_the_mean_size": 4.2, "mean_absolute_difference_in_changes_between_members_as_percent_of_their_mean_size": 23.7}, "B2GP-PLYP-D3(BJ) against ωB97M-V": {"on_each_member's_sign": {"agree": 9, "disagree": 0}, "on_each_pair's_order": {"agree": 32, "disagree": 0, "too_close_to_tell": 4}, "mean_difference": 0.0522, "mean_absolute_difference_as_percent_of_the_mean_size": 1.8, "mean_absolute_difference_in_changes_between_members_as_percent_of_their_mean_size": 13.9}}}]}